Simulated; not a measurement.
{"material": "amorphous SiO₂/largely crystalline HfO₂ with an oxide layer of 50% Sn and 50% W, at 10.9×10¹⁴ cations/cm²", "family": "thinner and thicker dipole layers between amorphous silica and largely crystalline hafnia", "design": {"dopant": "W", "codopant": "Sn", "share": 50, "cations": 12}, "added_cations_1e14_per_cm2": {"Sn": 5.44, "W": 5.44}, "method": "Learned potentials made this structure. NEP89 quenched the two films, and PET-MAD relaxed them, and then, with every mass set to 25 u, melted the middle of the stack at 5000 K, held it at 3200 K for 4.5 ps, cooled it to 1400 K in 9 ps and then to 100 K, and relaxed it. r²SCAN at 500 eV (PAW, Γ point, dipole correction) then relaxed it for up to 12 steps, towards 0.12 eV/Å. Atoms tagged 0 stayed where the potentials put them, and those tagged 2 moved as one body. The undoped stacks' and crystalline oxides' values were calculated beforehand in the DFT code, with the same PAW files. A threshold shift is the vacuum step of a blank, which is the same stack with a layer of HfO₂, less this stack's. The blank's layer has as many cations as this one. What HSE06 adds to the blank is taken from a blank with eight. No cell was tested for whether bonds still join the silica to the hafnia.", "check_against_measurements": "At this dose the method failed its check. With La, Al and Y, mean shifts from the blank were 0.37 V off, where predicting no shift gives 0.29, though the three came out in the measured order. From the stack with no layer, which wasn't the check's zero, they were 0.20 V off. The measured values were interpolated or scaled from other doses, and the other elements and quantities are unchecked at this one. No measured shift was compared for Sn. No measured shift was compared for W.", "limits": "There is no silicon channel, gate metal or fixed charge, and the layer was put at the interface by hand. The potentials have no explicit long-range electrostatics. PET-MAD's energies favour large dipoles more than r²SCAN's do, so it probably exaggerates differences between layers. The slab's free faces can set its gap. The melt's height is fixed by an assumed volume for each oxide, which the added thickness mostly repeats.", "note": "This is one small glass. Its step scatters from glass to glass by 0.6 to 1.2 V, depending on the layer, so only the mean of many is a prediction. A state's shares are as the DFT code divides it among the atoms, and another division would give other shares.", "zero_of_the_shifts": "The blank only adds HfO₂ to HfO₂, which should shift nothing, yet its vacuum step lies 0.41 ± 0.05 V from that of the stack with no layer, for an unknown cause. So the zero of these shifts is unsure by about that much, and those from the blank were mostly more negative than the measured ones.", "threshold_shift_of_all_cells_V": {"mean": -0.424, "standard_error": 0.084, "cells": 115, "mean_from_the_stack_with_no_layer": -0.031}, "r2SCAN": {"vacuum_step_hafnia_less_silica_eV": -1.979, "slab_gap_eV": 2.819, "highest_filled_state_shares": {"O": 0.96, "Si": 0.03, "Hf": 0.0, "Sn": 0.01, "W": 0.0}, "lowest_empty_state_shares": {"O": 0.41, "Si": 0.0, "Hf": 0.05, "Sn": 0.08, "W": 0.46}, "threshold_shift_V": 0.967, "largest_force_left_eV_per_angstrom": 0.078, "dopants": {"Sn": {"effective_coordination_number": 5.35, "oxygen_bond_angstrom": 2.04, "share_of_its_oxygens_on_Si": 0.29, "share_of_its_oxygens_on_Hf": 0.58}, "W": {"effective_coordination_number": 4.86, "oxygen_bond_angstrom": 1.861, "share_of_its_oxygens_on_Si": 0.03, "share_of_its_oxygens_on_Hf": 0.72}}, "Si_O_Si_bridges": 43, "oxygens_on_one_Si": 10, "O_O_bonds": 0}, "structure_from_the_learned_potentials": {"cell_angstrom": [10.5, 10.5, 32.0], "elements": "O O Si O O O O O O Si Si O Si Si Si O O O Si O O O Si O O O Si Si O O Si O O O Si O Si O O Si O O O O O Si O Si O Si Si O O Si Si Si O O O O O Si O O O O Si Si O O O O Hf O O Hf Hf O O Hf O O O Hf O O O O O O O O O Hf O O O Hf Hf O O Hf O Hf O O Hf O Hf O Hf O O O Hf O Hf Hf O O O O O Hf Hf O Hf Hf Hf Hf O O O O O O Hf O O O O Hf O O O Sn O O O O O O O O O Sn O O Sn O W O O O W O W Sn O Sn O O W O O O O W O O W Sn O O O O", "tags": "011110111000001011111011111000010110111000100010011000110110111011010101211221211111222112112222112221111222212121111222221121121111112211222222111111111111111111111111111111111111111111", "positions_angstrom": [[4.499, 5.243, 8.237], [2.218, 2.79, 9.653], [5.369, 4.468, 12.175], [3.86, 2.057, 11.547], [5.195, 9.929, 14.547], [5.368, 9.921, 8.067], [2.634, 5.109, 15.785], [1.796, 8.35, 10.866], [10.273, 5.426, 10.708], [0.792, 3.009, 8.888], [7.914, 2.068, 6.613], [8.447, 5.785, 8.746], [2.76, 0.124, 5.873], [0.438, 2.083, 6.103], [9.219, 6.459, 9.997], [2.792, 8.955, 5.459], [1.083, 6.36, 12.767], [9.994, 8.717, 12.008], [1.021, 1.228, 15.779], [8.027, 6.955, 10.971], [9.402, 0.929, 12.316], [0.823, 3.657, 5.718], [3.398, 8.51, 10.867], [6.018, 1.266, 10.023], [0.038, 10.344, 10.121], [5.798, 0.422, 12.354], [2.365, 2.583, 11.257], [3.788, 9.513, 8.26], [1.086, 4.467, 8.169], [6.609, 2.054, 5.608], [2.963, 7.455, 6.29], [4.274, 7.263, 10.255], [4.731, 3.863, 5.983], [6.173, 3.048, 12.022], [3.922, 5.724, 9.762], [4.02, 1.155, 5.454], [1.258, 5.412, 11.451], [7.866, 0.795, 14.469], [6.496, 8.351, 12.709], [8.201, 5.135, 7.289], [9.337, 1.757, 5.86], [6.716, 5.608, 6.72], [9.315, 10.142, 18.718], [8.079, 3.522, 7.317], [2.84, 0.066, 7.492], [6.01, 0.874, 8.482], [4.7, 4.688, 10.714], [5.057, 2.26, 6.14], [9.622, 5.495, 6.519], [10.428, 1.178, 11.062], [5.444, 1.717, 11.463], [3.342, 8.028, 7.767], [1.396, 0.926, 5.412], [5.08, 5.308, 6.708], [9.369, 0.561, 13.928], [7.326, 6.958, 12.427], [7.493, 1.018, 7.804], [0.769, 8.266, 17.653], [4.229, 4.442, 13.318], [1.676, 6.366, 6.307], [2.344, 5.706, 10.224], [5.384, 9.488, 12.94], [10.082, 7.773, 9.534], [4.261, 6.503, 5.91], [3.61, 9.741, 9.842], [1.388, 1.387, 11.746], [0.707, 5.04, 6.656], [0.256, 8.809, 10.603], [0.707, 1.94, 7.685], [1.752, 3.931, 11.953], [5.08, 1.998, 7.753], [3.98, 8.944, 12.324], [9.157, 4.59, 25.049], [5.704, 2.087, 22.482], [7.516, 7.497, 20.91], [3.906, 2.003, 26.154], [7.406, 2.004, 26.156], [2.632, 4.584, 22.906], [5.655, 5.952, 26.529], [5.76, 8.895, 21.25], [10.244, 7.782, 21.515], [5.633, 4.79, 22.9], [5.693, 10.123, 22.933], [1.598, 6.914, 16.453], [0.402, 8.727, 24.773], [9.158, 3.148, 26.578], [3.905, 8.726, 24.77], [4.441, 7.363, 20.451], [0.869, 5.239, 17.515], [3.91, 6.004, 24.57], [9.246, 5.037, 19.74], [9.229, 2.181, 22.613], [7.4, 8.725, 24.771], [9.15, 9.839, 25.056], [7.404, 6.006, 24.57], [9.151, 0.704, 26.528], [2.376, 7.332, 22.573], [7.781, 6.058, 19.089], [5.653, 9.842, 25.059], [7.41, 3.476, 24.762], [2.155, 3.146, 26.572], [0.336, 0.974, 22.496], [0.253, 10.202, 20.826], [4.212, 0.511, 19.006], [8.832, 4.847, 22.674], [0.406, 6.007, 24.569], [5.658, 4.592, 25.047], [5.654, 0.707, 26.535], [0.402, 7.249, 26.159], [3.76, 2.259, 20.818], [3.904, 7.25, 26.159], [2.187, 3.704, 19.248], [9.15, 8.394, 26.583], [6.609, 5.13, 20.63], [9.526, 3.708, 21.116], [5.608, 7.391, 22.692], [7.221, 6.041, 22.417], [0.404, 2.003, 26.152], [2.153, 5.95, 26.525], [3.908, 3.474, 24.76], [2.154, 0.704, 26.526], [0.402, 0.755, 24.569], [9.402, 2.327, 18.98], [7.548, 1.007, 22.484], [7.4, 7.25, 26.16], [7.439, 1.309, 17.229], [9.664, 8.959, 16.879], [2.153, 9.838, 25.054], [8.969, 8.941, 20.315], [4.013, 6.126, 22.395], [2.679, 8.12, 15.333], [5.55, 9.297, 19.201], [4.828, 0.554, 16.911], [2.174, 2.139, 22.695], [3.912, 0.755, 24.571], [2.154, 8.393, 26.581], [3.966, 0.971, 22.474], [0.842, 4.668, 21.259], [7.401, 0.756, 24.572], [0.406, 3.476, 24.758], [5.651, 8.397, 26.588], [2.158, 4.59, 25.047], [9.154, 5.952, 26.527], [5.656, 3.15, 26.573], [10.186, 2.469, 10.021], [3.664, 9.665, 15.941], [2.072, 8.363, 20.108], [3.999, 3.692, 17.191], [8.414, 6.793, 13.595], [5.063, 8.202, 16.761], [9.169, 10.168, 22.944], [9.834, 9.58, 14.544], [4.102, 10.193, 20.953], [6.36, 5.684, 12.48], [3.329, 9.272, 18.054], [5.563, 3.428, 20.964], [0.229, 0.351, 16.912], [2.324, 1.009, 18.829], [4.471, 4.351, 15.261], [7.602, 2.606, 20.743], [4.32, 7.782, 18.618], [7.885, 5.998, 17.008], [10.357, 7.275, 15.534], [7.434, 10.171, 20.942], [2.265, 3.583, 21.342], [5.726, 6.011, 15.243], [7.56, 2.333, 18.686], [10.194, 7.627, 13.598], [7.228, 3.954, 18.226], [6.253, 1.073, 15.522], [3.863, 4.696, 20.872], [5.763, 1.945, 19.297], [1.385, 8.512, 21.649], [1.998, 10.005, 22.8], [3.128, 6.598, 18.045], [1.317, 2.618, 16.668], [0.664, 2.266, 20.813], [6.597, 7.076, 16.396], [8.718, 7.819, 18.64], [5.764, 2.876, 15.082], [2.174, 4.004, 17.48], [0.394, 0.878, 18.995], [5.898, 6.679, 18.25], [2.414, 0.603, 15.328], [10.471, 1.589, 14.612], [7.66, 8.459, 15.993]]}, "structure_after_r2SCAN": {"cell_angstrom": [10.5, 10.5, 32.0], "elements": "O O Si O O O O O O Si Si O Si Si Si O O O Si O O O Si O O O Si Si O O Si O O O Si O Si O O Si O O O O O Si O Si O Si Si O O Si Si Si O O O O O Si O O O O Si Si O O O O Hf O O Hf Hf O O Hf O O O Hf O O O O O O O O O Hf O O O Hf Hf O O Hf O Hf O O Hf O Hf O Hf O O O Hf O Hf Hf O O O O O Hf Hf O Hf Hf Hf Hf O O O O O O Hf O O O O Hf O O O Sn O O O O O O O O O Sn O O Sn O W O O O W O W Sn O Sn O O W O O O O W O O W Sn O O O O", "tags": "011110111000001011111011111000010110111000100010011000110110111011010101211221211111222112112222112221111222212121111222221121121111112211222222111111111111111111111111111111111111111111", "positions_angstrom": [[4.499, 5.243, 8.237], [2.261, 2.789, 9.596], [5.523, 4.414, 12.104], [4.003, 2.047, 11.484], [5.551, 9.64, 14.505], [5.368, 9.921, 8.067], [3.005, 4.702, 15.694], [1.898, 8.272, 10.965], [10.384, 5.252, 10.639], [0.792, 3.009, 8.888], [7.914, 2.068, 6.613], [8.447, 5.785, 8.746], [2.76, 0.124, 5.873], [0.438, 2.083, 6.103], [9.359, 6.339, 9.961], [2.792, 8.955, 5.459], [1.158, 6.197, 12.738], [10.065, 8.565, 11.988], [1.476, 0.851, 15.719], [8.247, 6.825, 11.009], [9.678, 0.775, 12.328], [0.823, 3.657, 5.718], [3.489, 8.476, 10.871], [6.096, 1.174, 10.032], [0.15, 10.212, 10.087], [5.904, 0.423, 12.416], [2.496, 2.513, 11.176], [3.788, 9.513, 8.26], [1.086, 4.467, 8.169], [6.609, 2.054, 5.608], [2.963, 7.455, 6.29], [4.347, 7.235, 10.24], [4.731, 3.863, 5.983], [6.356, 3.018, 11.921], [3.992, 5.7, 9.757], [4.02, 1.155, 5.454], [1.354, 5.276, 11.412], [8.233, 0.532, 14.419], [6.697, 8.329, 12.504], [8.201, 5.135, 7.289], [9.337, 1.757, 5.86], [6.716, 5.608, 6.72], [9.844, 9.727, 18.726], [8.079, 3.522, 7.317], [2.84, 0.066, 7.492], [6.01, 0.874, 8.482], [4.798, 4.668, 10.689], [5.057, 2.26, 6.14], [9.622, 5.495, 6.519], [10.602, 1.056, 11.012], [5.574, 1.682, 11.459], [3.342, 8.028, 7.767], [1.396, 0.926, 5.412], [5.08, 5.308, 6.708], [9.738, 0.32, 13.903], [7.469, 6.896, 12.401], [7.493, 1.018, 7.804], [1.279, 7.872, 17.558], [4.451, 4.272, 13.299], [1.676, 6.366, 6.307], [2.426, 5.644, 10.217], [5.576, 9.415, 12.856], [10.256, 7.632, 9.522], [4.261, 6.503, 5.91], [3.611, 9.717, 9.847], [1.588, 1.255, 11.628], [0.707, 5.04, 6.656], [0.366, 8.69, 10.605], [0.707, 1.94, 7.685], [1.875, 3.819, 11.937], [5.08, 1.998, 7.753], [4.143, 8.905, 12.301], [9.799, 3.96, 24.904], [6.333, 1.494, 22.307], [8.142, 6.942, 20.805], [4.547, 1.374, 26.01], [8.047, 1.374, 26.012], [3.309, 3.97, 22.765], [6.296, 5.323, 26.384], [6.369, 8.309, 21.116], [10.892, 7.178, 21.386], [6.282, 4.172, 22.745], [6.311, 9.527, 22.804], [1.985, 6.509, 16.306], [1.043, 8.097, 24.628], [9.8, 2.518, 26.434], [4.547, 8.096, 24.625], [5.071, 6.766, 20.327], [1.34, 4.854, 17.492], [4.551, 5.374, 24.426], [9.813, 4.558, 19.696], [9.854, 1.565, 22.468], [8.041, 8.095, 24.626], [9.792, 9.209, 24.911], [8.045, 5.376, 24.426], [9.792, 0.074, 26.384], [3.027, 6.726, 22.441], [8.38, 5.548, 18.93], [6.295, 9.212, 24.914], [8.051, 2.846, 24.618], [2.796, 2.516, 26.427], [0.959, 0.36, 22.361], [0.942, 9.594, 20.69], [4.776, 0.043, 18.952], [9.434, 4.222, 22.561], [1.047, 5.377, 24.424], [6.3, 3.962, 24.903], [6.296, 0.078, 26.39], [1.044, 6.619, 26.014], [4.366, 1.649, 20.674], [4.545, 6.62, 26.014], [2.719, 3.214, 19.18], [9.791, 7.764, 26.438], [7.194, 4.589, 20.475], [10.129, 3.143, 20.983], [6.25, 6.785, 22.572], [7.858, 5.451, 22.27], [1.045, 1.373, 26.008], [2.795, 5.32, 26.38], [4.549, 2.844, 24.616], [2.795, 0.074, 26.381], [1.043, 0.126, 24.425], [10.029, 1.908, 18.784], [8.164, 0.423, 22.355], [8.042, 6.62, 26.015], [7.942, 0.826, 17.11], [10.13, 8.582, 16.853], [2.795, 9.208, 24.909], [9.594, 8.404, 20.256], [4.667, 5.54, 22.242], [3.152, 7.693, 15.274], [6.104, 8.781, 19.1], [5.282, 0.145, 16.884], [2.779, 1.54, 22.542], [4.553, 0.126, 24.427], [2.795, 7.763, 26.437], [4.591, 0.381, 22.349], [1.435, 4.071, 21.236], [8.042, 0.126, 24.428], [1.047, 2.846, 24.614], [6.292, 7.767, 26.443], [2.799, 3.96, 24.903], [9.796, 5.322, 26.382], [6.298, 2.52, 26.429], [10.264, 2.375, 10.047], [4.095, 9.249, 15.918], [2.727, 7.716, 19.966], [4.491, 3.442, 17.133], [8.471, 6.752, 13.67], [5.55, 7.744, 16.654], [9.801, 9.54, 22.775], [10.206, 9.329, 14.52], [4.668, 9.596, 20.865], [6.46, 5.664, 12.433], [3.859, 8.798, 17.994], [6.182, 2.864, 20.813], [0.699, -0.031, 16.86], [2.892, 0.515, 18.688], [4.881, 4.048, 15.184], [8.238, 2.044, 20.584], [4.846, 7.29, 18.511], [8.443, 5.592, 16.844], [10.723, 6.969, 15.456], [8.022, 9.603, 20.831], [2.875, 3.011, 21.209], [6.214, 5.597, 15.168], [8.186, 1.852, 18.546], [10.33, 7.456, 13.564], [7.846, 3.471, 18.064], [6.627, 0.73, 15.468], [4.48, 4.1, 20.718], [6.347, 1.498, 19.161], [2.034, 7.897, 21.505], [2.62, 9.384, 22.68], [3.662, 6.117, 17.903], [1.856, 2.226, 16.593], [1.244, 1.671, 20.67], [7.132, 6.679, 16.286], [9.31, 7.346, 18.566], [6.037, 2.481, 14.962], [2.658, 3.641, 17.415], [0.977, 0.396, 18.913], [6.482, 6.24, 18.112], [2.834, 0.158, 15.254], [10.897, 1.274, 14.6], [8.136, 8.165, 16.07]]}, "run_times": ["melt and quench of 2 cells with the learned potential PET-MAD, 64 runs (186 atoms): 2,515 to 9,291 s each on 4 vCPUs (AMD EPYC, Intel Xeon).", "r²SCAN relaxation, 127 runs (186 atoms): 167 to 864 s each on 16 vCPUs (AMD EPYC, Intel Xeon).", "HSE06 single point, 4 runs (186 atoms): 613 to 890 s each on 16 vCPUs (AMD EPYC)."]}